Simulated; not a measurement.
{"formula": "Ag2PbGeS4", "space_group": "Ama2", "property": "surface energy and band edges", "of": {"face": "(0 1 1)", "terminations": ["Pb2S, with 2 S at 0.44 Å beneath it as cut", "S, with Ge at 0.29 Å beneath it as cut"]}, "method": {"name": "r²SCAN on a slab, with HSE06 for the band edges that are marked so", "program": "dft", "known_error": "We haven't tested such a face's values against measurement."}, "notes": ["The surface stress is rough: in our test on one face of a metal, it went from 0.8 to 1.9 N/m with the mesh and the thickness.", "The slab's two sides differ, so its energy and stress are their means, and any pair of numbers is in the order of the terminations.", "The slab is bare and stoichiometric. A learned potential (PET-OMat) chose its cut and starting positions, from which r²SCAN relaxed it, with its middle held. A reconstruction may have been missed.", "The remaining notes are on the crystal's structure and ground state.", "r²SCAN puts Cu's and Ag's filled d levels too high, so such a compound's gap is typically 0.6 to 1.1 eV too narrow, and can close.", "With spin–orbit coupling a gap in r²SCAN is usually too narrow, so it needn't be nearer the real one than the gap without."], "caution": "Some of these results are doubtful; see the notes after them.", "structure": {"cell": {"a": 10.184, "b": 10.399, "c": 6.887}, "sites": [["Ag", "8c", 0.099, 0.117, 0], ["Pb", "4a", 0, 0, 0.484], ["Ge", "4b", 0.25, 0.2986, 0.4461], ["S", "4b", 0.25, 0.1172, 0.6148], ["S", "4b", 0.25, 0.4599, 0.6574], ["S", "8c", 0.0692, 0.3025, 0.2628]], "relaxed_in": "r²SCAN", "starting_structure": "a calculated one from the Materials Project", "slab": {"atoms": 48, "thickness_A": 17.2, "surface_cell": {"a": 6.24, "b": 10.18, "gamma": 90.0}}}, "values": {"mean_surface_energy_J_per_m2": 0.44, "ionisation_energy_eV": null, "electron_affinity_eV": null, "mean_tensile_surface_stress_averaged_over_directions_N_per_m": -0.1, "outer_atoms_move_out_from_slab_middle_A": [{"Pb": -0.18, "S": -0.13}, {"S": 0.0}]}, "ground_state": {"method": "r²SCAN", "program": "dft", "energy_above_hull_meV_per_atom": 0, "magnetic_order": "none"}, "notes_on_the_results": {"notes": ["Once relaxed, the slab seems to have an electric field inside, which tilts its levels from one face to the other. So its levels are unreliable, and aren't given as values.", "Relaxing moves Ge atoms by up to 1.4 Å, so the values are of a face that has rearranged, and may no longer end as it was cut.", "The slab has no gap, because its faces have states of their own or charge passes between them. Moments or a larger reconstruction could open a gap and lower the energy.", "The cut breaks 3.1 Ag–S (2.66 Å) and 1.6 Ge–S (2.22 Å) bonds per nm², besides 6.3 Pb–S (3.42 Å) contacts, for the two new faces together.", "The values leave out spin–orbit coupling, which takes the crystal's gap from 1.72 to 1.30 eV, and can move both band edges.", "Another cut of this face, which the learned potential puts about as low or lower, wasn't calculated to the end or failed a check."]}, "run_times": {"this_property": ["The learned potential PET-OMat, first guess at the structure, which DFT may not use (16 atoms): 11 s on 4 vCPUs (AMD EPYC).", "The learned potential PET-OMat, screening and relaxations of candidate slabs, 3 runs (at most 128 atoms): from 82 s (1 face) to 8.9 min (12 faces) on 16 vCPUs (AMD EPYC), summing to 12 min.", "r²SCAN relaxation in a fixed cell (64 atoms, 6 k-points, cell with vacuum, 12 steps): 5.5 min on 4 vCPUs (Intel Xeon 6975P-C).", "r²SCAN relaxation in a fixed cell, 4 runs (cell with vacuum): from 55 s (32 atoms, 6 k-points, 11 steps) to 2.9 min (48 atoms, 24 k-points, 4 steps) on 16 vCPUs (Intel Xeon), summing to 8.2 min.", "r²SCAN single point, 8 runs: from 24 s (32 atoms, 18 k-points) to 8.4 min (96 atoms, 4 k-points, cell with vacuum) on 4 vCPUs, summing to 16 min.", "r²SCAN single point, 9 runs: from 25 s (32 atoms, 15 k-points, cell with vacuum) to 5.7 min (96 atoms, 25 k-points, cell with vacuum) on 16 vCPUs (Intel Xeon), summing to 21 min.", "HSE06 single point with band energies (16 atoms, 32 k-points, bands at 3 k-points): 52 s on 16 vCPUs (AMD EPYC).", "r²SCAN single point with band energies, 2 runs (16 atoms, bands at 1 k-point): 27 s (32 k-points) and 30 s (18 k-points) on 4 vCPUs (Intel Xeon).", "HSE06 single point (32 atoms, 8 k-points, cell with vacuum): 4.1 min on 16 vCPUs (Intel Xeon).", "Together these used 14 vCPU-hours.", "These runs were for 4 cuts of its faces together."]}}